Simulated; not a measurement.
{"formula": "KRuBr6", "space_group": "F-43m", "property": "Mössbauer parameters", "of": {"nucleus": "99Ru"}, "method": {"name": "r²SCAN+rVV10", "program": "dft", "known_error": "In our tests its isomer shifts missed 11 measured ones by 0.06 mm/s on average, of a range of 1.9."}, "notes": ["The parameters are for atoms at rest. Velocities are for the γ ray of 89.4 keV. The coupling is eQVzz, for the excited level's tabulated quadrupole moment Q of +231 mb (Stone, IAEA, INDC(NDS)-0833, 2021).", "The hyperfine field rests on the calculated magnetic order, leaves out its orbital and dipolar parts, which can be as large, and isn't given as a value. In our tests on two oxides, with parallel spins, it was 0.9 and 2.9 times the measured one.", "The isomer shift is against Ru metal, from the density at the nucleus by a straight line that is fitted to the measured shifts of 11 sites. Four of those are complex ions, which we calculated in salts of our own choice. We haven't compared this nucleus's calculated couplings with measured ones.", "The gradients are those of the magnetic state, whose order, uneven filling of the orbitals or slight distortion can give a site a gradient or an asymmetry that the structure's symmetry forbids.", "The gradient at Ru depends on how its open d shell is filled, which spin–orbit coupling, left out here, can change. In our tests on four salts of Fe with nearly degenerate d orbitals, the splittings were mostly 1.6 to 3 times too large.", "The remaining notes are on the crystal's structure and ground state.", "Without a U, the gap in r²SCAN+rVV10 of a compound with moments on an open d shell can be several times too narrow.", "r²SCAN+rVV10 can choose the wrong magnetic order, or give one to a crystal that really has none."], "caution": "The crystal's structure or ground state is in some doubt; see the notes after the results.", "values": {"sites": {"Ru": {"isomer_shift_mm_per_s": -0.28, "quadrupole_coupling_mm_per_s": 0.0, "Vzz_1e21_V_per_m2": 0.014, "asymmetry": 0, "Vzz_axis": "along ⟨100⟩ (towards a neighbouring Br)", "contact_hyperfine_field_T": null}}}, "structure": {"cell": {"a": 10.148}, "sites": [["K", "4a", 0, 0, 0], ["Ru", "4c", 0.25, 0.25, 0.25], ["Br", "24g", 0.007, 0.25, 0.25]], "relaxed_in": "r²SCAN+rVV10", "starting_structure": "a calculated one, made by putting other elements into a structure from the Materials Project or the Crystallography Open Database and relaxing it with the learned potential PET-OMat"}, "ground_state": {"method": "r²SCAN+rVV10", "program": "dft", "energy_above_hull_meV_per_atom": 49, "magnetic_order": "antiferromagnetic"}, "notes_on_the_results": {"notes": ["At Ru the calculation gives a contact hyperfine field of size 39.3 T.", "By Löwdin's projections, Ru's d orbitals hold 6.58 electrons, and dxy + dx²−y² − (dxz + dyz)/2 − dz² is 0.00, with z along the axis of Vzz. These counts move charge from anions to cations, so they compare only between sites with like neighbours, and to about 0.03 electron. A positive imbalance makes Vzz more positive, but uneven p orbitals, which aren't counted, often outweigh it.", "The structure's symmetry would allow no gradient at Ru, but the magnetic order, or a distortion too slight to be shown, breaks that symmetry.", "The remaining notes are on the crystal's structure and ground state.", "The ground state leaves out spin–orbit coupling, which is strong on Ru, and can change or remove the moments, and with them the order and any gap."]}, "run_times": {"this_property": ["r²SCAN+rVV10 single point with electric field gradients, 2 runs (16 atoms, spin-polarised): 33 s (245 k-points) and 37 s (392 k-points) on 16 vCPUs (Intel Xeon).", "r²SCAN+rVV10 single point (16 atoms, 245 k-points, spin-polarised): 31 s on 16 vCPUs (Intel Xeon).", "Together these used 27 vCPU-minutes."]}}